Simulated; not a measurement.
{"formula": "Ba2CuAg", "space_group": "Pmc2_1", "property": "relaxed structure and formation energy", "method": {"name": "r²SCAN", "program": "dft", "known_error": "On alloys and other crystals with few anions or none in our tests, it missed measured formation enthalpies by 0.05 eV per atom and volumes by 1.5% on average. Its competing phases and elements may have used any of our builds. Put on one zero, their energies agreed within 0.13 meV per atom in nine of ten, but about one magnetic run in fifty ended in another state."}, "notes": ["A learned potential took the relaxation's first steps, and DFT finished it. No distortion of lower symmetry was looked for, except any that an order of spins or orbitals brings, so the crystal may be unstable against one.", "The hull is built from a list of measured and predicted phases of these elements, in the same method. Most of those were relaxed by a learned potential and then loosely by DFT, which in a few left the potential's cell as it was.", "In our tests the cohesive energies of 22 transition metals missed by 0.4 eV per atom on average, and a compound carries its elements' errors in proportion.", "The states at the Fermi level are averaged over about 0.1 eV.", "A label such as Ba1 counts that element's sites, in the structure's order.", "The formation energy is relative to bcc Ba, fcc Cu and fcc Ag.", "Our list of phases has no other structure of this formula, so none was compared."], "values": {"formation_energy_eV_per_atom": -0.111, "energy_above_hull_meV_per_atom": 42, "cohesive_energy_eV_per_atom": 2.82, "band_gap_eV": 0.0, "states_at_fermi_level_per_eV_per_atom": 0.62, "unenhanced_sommerfeld_coefficient_mJ_per_K2_per_mol_of_atoms": 1.46, "density_g_per_cm3": 5.42, "volume_Å3_per_atom": 34.14, "magnetic_order": "none", "dimensions_of_bonding": 3, "is_polar": true, "nearest_neighbours_Å": {"Cu–Ag": 2.75, "Ba–Cu": 3.35, "Ba–Ag": 3.36}, "neighbours": {"Ba1": "3 Cu (1 at 3.35, 1 at 3.37 and 1 at 3.70 Å), 4 Ag (2 at 3.50 and 2 at 3.51 Å) and 6 Ba (2 at 4.20, 2 at 4.26 and 2 at 4.28 Å)", "Ba2": "3 Ag (1 at 3.36, 1 at 3.38 and 1 at 3.71 Å), 4 Cu (2 at 3.48 and 2 at 3.53 Å) and 6 Ba (2 at 4.20, 2 at 4.26 and 2 at 4.28 Å)", "Cu": "2 Ag at 2.75 Å (120° apart) and 7 Ba at 3.35 to 3.70 Å", "Ag": "2 Cu at 2.75 Å (120° apart) and 7 Ba at 3.36 to 3.71 Å"}, "lowest_mixture_of_other_formulas": [{"formula": "BaAg", "space_group": "Pnma", "share_of_atoms": 0.5, "formation_energy_eV_per_atom": -0.267, "structure_is_from": "the Materials Project"}, {"formula": "BaCu", "space_group": "P6_3/mmc", "share_of_atoms": 0.5, "formation_energy_eV_per_atom": -0.039, "structure_is_from": "the Materials Project"}], "energy_above_that_mixture_meV_per_atom": 42}, "structure": {"cell": {"a": 4.772, "b": 6.549, "c": 8.737}, "sites": [["Ba", "2a", 0, 0.1277, 0], ["Ba", "2b", 0.5, 0.3781, 0.3605], ["Cu", "2a", 0, 0.3435, 0.6493], ["Ag", "2b", 0.5, 0.1504, 0.708]], "relaxed_in": "r²SCAN", "before_relaxation": {"source": "a calculated one from the Open Quantum Materials Database", "space_group": "Pmc2_1", "cell": {"a": 4.82, "b": 6.639, "c": 8.663}, "sites": [["Ba", "2a", 0, 0.1188, 0], ["Ba", "2b", 0.5, 0.3864, 0.3628], ["Cu", "2a", 0, 0.3529, 0.6494], ["Ag", "2b", 0.5, 0.1442, 0.7098]]}}, "notes_on_the_results": {"notes": ["The relaxed crystal is itself among the listed phases, one from OQMD.", "No lower state came from starting with parallel or opposed spins."]}, "run_times": {"relaxation_and_ground_state": ["The learned potential PET-MAD, first guess at the structure, which DFT may not use (8 atoms): 15 s on 4 vCPUs (AMD EPYC).", "r²SCAN single point, 9 runs (8 atoms): from 14 s (120 k-points, light settings) to 41 s (120 k-points, spin-polarised, light settings) on 4 vCPUs, summing to 4.5 min.", "r²SCAN single point, 2 runs (16 atoms, 60 k-points, spin-polarised, light settings): 30 to 46 s each on 16 vCPUs (AMD EPYC).", "r²SCAN relaxation (8 atoms, 144 k-points, 4 steps): 10 s on 16 vCPUs (AMD EPYC).", "r²SCAN single point with band energies (8 atoms, 168 k-points, bands at 164 k-points): 16 s on 16 vCPUs (AMD EPYC).", "Together these used 46 vCPU-minutes."]}}